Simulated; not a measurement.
{"formula": "Ni2TiGe", "space_group": "Fm-3m", "property": "Bader charges", "method": {"name": "r²SCAN, with Bader's analysis of the density", "program": "our DFT code", "known_error": "In our tests on over 100 crystals, our DFT code's and VASP's mean charges of an element differed by 0.01 e in the median, and by about 0.3 e at most, in perchlorates, where our DFT code's match a calculation with all the electrons."}, "notes": ["A Bader charge is not an oxidation state: in a salt it's usually smaller, and in an alloy it also counts how the atoms share the space.", "Our own script averages the atoms' charges, and gives any maximum of the density on a bond between two like atoms of a non-metal or metalloid to those atoms.", "Electrons between the atoms, as in an electride, count as an atom's unless the density has a maximum there."], "structure": {"cell": {"a": 5.828}, "sites": [["Ni", "8c", 0.25, 0.25, 0.25], ["Ti", "4a", 0, 0, 0], ["Ge", "4b", 0.5, 0.5, 0.5]], "relaxed_in": "r²SCAN", "starting_structure": "a calculated one from the Alexandria database"}, "values": {"mean_charges_e": {"Ni": -0.52, "Ti": 1.39, "Ge": -0.36}, "mean_basin_volumes_Å3": {"Ni": 12.6, "Ti": 9.3, "Ge": 15.1}}, "ground_state": {"method": "r²SCAN", "program": "our DFT code", "energy_above_hull_meV_per_atom": 91, "magnetic_order": "none"}, "run_times": {"this_property": ["Our DFT code, r²SCAN single point with Bader charges (4 atoms, 16×16×16 k-mesh): 19 s on 4 vCPUs (Intel Xeon)."]}}